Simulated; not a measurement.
{"formula": "Fr6NiSi2O8", "space_group": "P-1", "property": "electric field gradients and quadrupole couplings", "method": {"name": "r²SCAN+U (U = 2.4 eV on Ni)", "program": "our DFT code", "known_error": "In our tests on 74 crystals, none a known magnet or with a U, 83 quadrupole couplings lay typically 10% from the measured ones, but small ones can be far off, and in four salts with nearly degenerate d orbitals Fe's Mössbauer splittings were mostly 1.6 to 3 times too large."}, "notes": ["The gradients are for atoms at rest. Vzz is the tensor's principal value of largest size. A coupling is the size of eQVzz/h, for the isotope's tabulated quadrupole moment Q (Stone, IAEA, INDC(NDS)-0833, 2021). A site's number counts its element's sites in the structure's order.", "The gradient at Ni is less sure than the known error says. In our repeats of gradients over 0.3 × 10²¹ V/m² that passed our other checks, our DFT code's and VASP's sizes differed by over a quarter at 17 of 48 sites of Ni and 12 of 44 of Ir, against 4% of all others.", "We haven't compared a gradient at Fr1, Fr2 and Fr3 with measurement, so the known error doesn't cover it.", "The values leave out spin–orbit coupling.", "The remaining notes are on the crystal's structure and ground state.", "Nearly all the compounds of Fr from which the hull is built are copies of like elements' compounds, so a missing competing phase is likelier than usual.", "In a compound of low-spin Fe, Co or Ni without moments, the gap in r²SCAN+U can be too wide as well as too narrow."], "caution": "Some of these results are doubtful; see the notes after them.", "structure": {"cell": {"a": 7.077, "b": 7.177, "c": 8.153, "alpha": 88.02, "beta": 88.52, "gamma": 69.51}, "sites": [["Fr", "2i", 0.2021, 0.203, 0.5098], ["Fr", "2i", 0.2765, 0.2837, 0.0187], ["Fr", "2i", 0.3418, 0.6675, 0.3297], ["Ni", "1a", 0, 0, 0], ["Si", "2i", 0.2187, 0.7675, 0.7803], ["O", "2i", 0.011, 0.9714, 0.7679], ["O", "2i", 0.1818, 0.574, 0.7096], ["O", "2i", 0.2286, 0.7609, 0.9851], ["O", "2i", 0.4147, 0.8012, 0.6943]], "relaxed_in": "r²SCAN+U (U = 2.4 eV on Ni)", "starting_structure": "a guess, made by putting other elements into another crystal's structure, with its cell estimated from like compounds, by learned potentials and a fit to DFT's volumes"}, "values": {"sites": {"Fr1": {"Vzz_1e21_V_per_m2": 8.66, "asymmetry": 0.82}, "Fr2": {"Vzz_1e21_V_per_m2": 27.4, "asymmetry": 0.19}, "Fr3": {"Vzz_1e21_V_per_m2": 44.7, "asymmetry": 0.56}, "Ni": {"Vzz_1e21_V_per_m2": -23.5, "asymmetry": 0.06, "isotope": "61Ni", "quadrupole_coupling_size_MHz": 92.0, "highest_NQR_line_MHz": 46.0}, "Si": {"Vzz_1e21_V_per_m2": 2.95, "asymmetry": 0.23}, "O1": {"Vzz_1e21_V_per_m2": 5.83, "asymmetry": 0.86, "Vzz_axis": "at 69° to its shortest bond (to Si)", "isotope": "17O", "quadrupole_coupling_size_MHz": 3.61, "highest_NQR_line_MHz": 0.976}, "O2": {"Vzz_1e21_V_per_m2": 3.54, "asymmetry": 0.38, "Vzz_axis": "towards a neighbouring Si", "isotope": "17O", "quadrupole_coupling_size_MHz": 2.19, "highest_NQR_line_MHz": 0.64}, "O3": {"Vzz_1e21_V_per_m2": 5.77, "asymmetry": 0.79, "Vzz_axis": "at 69° to its shortest bond (to Si)", "isotope": "17O", "quadrupole_coupling_size_MHz": 3.57, "highest_NQR_line_MHz": 0.978}, "O4": {"Vzz_1e21_V_per_m2": 3.72, "asymmetry": 0.38, "Vzz_axis": "towards a neighbouring Si", "isotope": "17O", "quadrupole_coupling_size_MHz": 2.3, "highest_NQR_line_MHz": 0.672}}}, "ground_state": {"method": "r²SCAN+U", "program": "our DFT code", "energy_above_hull_meV_per_atom": 12, "magnetic_order": "none"}, "notes_on_the_results": {"notes": ["By Löwdin's projections, O1's p orbital along the axis of Vzz holds 1.64 electrons, and the two across it 1.79 each on average; O3's p orbital along the axis of Vzz holds 1.64 electrons, and the two across it 1.79 each on average; O4's p orbital along the axis of Vzz holds 1.70 electrons, and the two across it 1.80 each on average. These counts move charge from anions to cations, so they compare only between sites with like neighbours, and to about 0.03 electron. In our tests an imbalance of under 0.2 electron followed the gradient poorly.", "Where the asymmetry is near 1, Vzz's sign and axis say little."]}, "run_times": {"this_property": ["Our DFT code, r²SCAN+U single point with electric field gradients (17 atoms, 120 k-points): 43 s on 16 vCPUs (Intel Xeon).", "Our DFT code, r²SCAN+U single point (17 atoms, 120 k-points): 45 s on 16 vCPUs (Intel Xeon).", "Together these used 23 vCPU-minutes."]}}